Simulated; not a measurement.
{"formula": "Rh4CuAl5", "space_group": "P4/mmm", "property": "optical response and colour of a metal", "method": {"name": "r²SCAN", "program": "dft", "known_error": "In our tests on 21 metals, its reflectance near 633 nm missed the measured one by 4 percentage points in the median, but by 19 to 28 in copper, TiN and AuAl₂, and in an earlier test by 38 in VN."}, "notes": ["The spectrum is that of independent particles, without local fields or spin–orbit coupling. The free electrons' damping isn't calculated, but taken as 0.1 eV. The transitions between bands are smeared by 0.1 eV, and their lifetimes, which would smooth peaks and dips, are left out.", "A reflectance is a flat surface's at normal incidence, and the colour is that of its mirror reflection in daylight. They and ε are means over polarisations. The film is free-standing and has that mean ε, and the sunlight is AM1.5G. The sphere is far smaller than the wavelength, and a value for a range is a mean over photon energy.", "The lowest plasmon is taken as the first energy at which ε₁ rises through zero with an ε₂ under 2, or under 5 if that zero is sharp. The strongest peak of energy loss can lie far higher. Over 8 eV ε₁ often grazes zero, so the plasmon can be many eV wide, and another zero could have counted. Its energy hasn't been tested against measurement."], "values": {"unscreened_plasma_energy_of_free_electrons_eV": 4.57, "polarisation_of_plasmon_and_onset": "none, as they are those of the mean ε", "lowest_plasmon_eV": 19.74, "interband_onset_eV": null, "reflectance_percent": {"450 nm": 44, "550 nm": 52, "633 nm": 57, "650 nm": 58}, "permittivity_at_633_nm": {"ε1": -4.5, "ε2": 16}, "interband_ε2": {"0.5 eV": 31, "0.75 eV": 29, "1 eV": 31, "1.25 eV": 34, "1.5 eV": 30, "2 eV": 15, "3 eV": 10, "5 eV": 6.3}, "plasmonic_quality_−ε1/ε2_at_633_nm": 0.29, "colour_CIELAB": {"L*": 77, "a*": 0, "b*": 8, "C*": 8}, "sunlight_absorbed_by_an_opaque_piece_percent": 42, "daylight_through_a_10_nm_film_percent": 30, "width_of_hyperbolic_range_eV": 0.0, "absorption_of_a_small_sphere_in_water_um2_per_um3": {"400 to 700 nm": 20, "700 to 1350 nm": 4.8}, "mean_interband_ε2_from_800_to_2500_nm": 31}, "structure": {"cell": {"a": 2.965, "c": 14.963}, "sites": [["Rh", "2g", 0, 0, 0.1986], ["Rh", "2g", 0, 0, 0.4], ["Cu", "1a", 0, 0, 0], ["Al", "1d", 0.5, 0.5, 0.5], ["Al", "2h", 0.5, 0.5, 0.0988], ["Al", "2h", 0.5, 0.5, 0.299]], "relaxed_in": "r²SCAN", "starting_structure": "a calculated one from the Open Quantum Materials Database"}, "ground_state": {"method": "r²SCAN", "program": "dft", "energy_above_hull_meV_per_atom": 18, "magnetic_order": "none"}, "notes_on_the_results": {"notes": ["The free electrons' plasma energy is 4.57 eV (4.5 across c and 4.6 along c). The mean ε₁ first rises through zero at 0.95 eV, but with an ε₂ of 32 that is too damped to count as a plasmon. The lowest zero that is sharp, or has little loss, is the plasmon at 19.74 eV.", "Up to 8 eV, the mean ε₂ of the transitions between bands has local peaks of 34 at 1.3 eV and 8.8 at 6.4 eV. It is already over 1 at 0.3 eV, the lowest energy that is looked at, so no onset is given. A clear window, in which it stays under 1 just above the plasmon, is looked for only where the plasmon lies under 5 eV.", "At 633 nm, depending on the polarisation, it reflects 55% across c and 60% along c, a contrast of 5 points.", "The absorption of a small sphere of it in water has no strong, clear peak between 0.5 and 5 eV, but rises to 63 μm² per μm³ by 5 eV. The sphere's plasmon needs ε₁ near −3.5 and a small ε₂.", "From 4.59 eV to 5.45 eV, ε₁ is negative for one polarisation and positive for another, and that is the widest of several such stretches. But to count as hyperbolic it has to be larger in size than ε₂ in both, and no such range is 0.05 eV wide. Within that stretch it comes nearest at 5.02 eV, where ε is 0.71 + 6.0i across c and −0.76 + 6.6i along c."]}, "run_times": {"this_property": ["r²SCAN single point with independent-particle optics (10 atoms, 484 k-points, 242-point k-mesh for the optics, 115 bands, k·p interpolation between the k-points): 87 s on 4 vCPUs (AMD EPYC)."]}}